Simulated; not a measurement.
{"formula": "Ti8AlBi2", "space_group": "C2/m", "property": "Bader charges", "method": {"name": "r²SCAN, with Bader's analysis of the density", "program": "our DFT code", "known_error": "In our tests on over 100 crystals, our DFT code's and VASP's mean charges of an element differed by 0.01 e in the median, and by about 0.3 e at most, in perchlorates, where our DFT code's match a calculation with all the electrons."}, "notes": ["Sites are numbered by element in the order of the structure's list, and are given only where an element's atoms differ by 0.05 e or more.", "A Bader charge is not an oxidation state: in a salt it's usually smaller, and in an alloy it also counts how the atoms share the space.", "Our own script averages the atoms' charges, and gives any maximum of the density on a bond between two like atoms of a non-metal or metalloid to those atoms.", "Electrons between the atoms, as in an electride, count as an atom's unless the density has a maximum there.", "The values leave out spin–orbit coupling.", "The remaining notes are on the crystal's structure and ground state.", "r²SCAN can give a metal moments that are too large, or that the real one lacks, and can choose the wrong order."], "caution": "The crystal's structure or ground state is in some doubt; see the notes after the results.", "values": {"mean_charges_e": {"Ti": 0.49, "Al": -1.06, "Bi": -1.43}, "charges_of_unlike_sites_e": {"Ti1": 0.34, "Ti2": 0.62, "Ti3": 0.6, "Ti4": 0.41}, "mean_basin_volumes_Å3": {"Ti": 15.3, "Al": 21.3, "Bi": 31.0}}, "structure": {"cell": {"a": 15.979, "b": 3.872, "c": 7.096, "beta": 110.24}, "sites": [["Ti", "4i", 0.0754, 0, 0.4433], ["Ti", "4i", 0.1709, 0, 0.9256], ["Ti", "4i", 0.3657, 0, 0.8025], ["Ti", "4i", 0.4593, 0, 0.2416], ["Al", "2a", 0, 0, 0], ["Bi", "4i", 0.2915, 0, 0.3384]], "relaxed_in": "r²SCAN", "starting_structure": "a calculated one from the Alexandria database"}, "ground_state": {"method": "r²SCAN", "program": "our DFT code", "energy_above_hull_meV_per_atom": 48, "magnetic_order": "antiferromagnetic"}, "notes_on_the_results": {"notes": ["The remaining notes are on the crystal's structure and ground state.", "In its magnetic order, a distortion strains the crystal by up to 0.3% and shifts atoms by up to 0.02 Å, which is averaged out in the structure that is given."]}, "run_times": {"this_property": ["Our DFT code, r²SCAN single point with Bader charges (22 atoms, 240 k-points, spin-polarised): 3.1 min on 16 vCPUs (AMD EPYC)."]}}